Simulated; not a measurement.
{"formula": "NaDyS2", "space_group": "R-3m", "property": "electronic permittivity and Born charges", "method": {"name": "HSE06 perturbation theory, with the ions held, on the structure from r²SCAN", "program": "our DFT code", "known_error": "In our tests of HSE06 on 19 crystals without moments, the electronic permittivity was typically 2% from the measured one, and at worst 35% too low, but no tested crystal had 4f in the core."}, "notes": ["The indices and the reflectance, at normal incidence, hold well below the gap and above the vibrations, and the polarisability is by Clausius and Mossotti's relation. A single permittivity is a mean over directions, and the single index and the reflectance follow from the mean electronic permittivity. The principal indices are listed lowest first, and the birefringence is their spread.", "Tensors have x along a and y in the plane of a and b, and a Born tensor is that of the atom at its site's listed position, with a row for each direction of the field.", "The structure's stability wasn't tested in HSE06.", "The remaining notes are on the crystal's structure and ground state.", "Dy is calculated as trivalent, with its 4f electrons held in the core, so their moment and levels are left out. Its PAW file is pslibrary's, regenerated with an added f projector that was set by agreement with VASP.", "The gap in r²SCAN is usually too narrow, but the 4f levels that are left out, above all Pr's and Tb's, can really lie inside a wide gap, and make the real one narrower still."], "caution": "The crystal's structure or ground state is in some doubt; see the notes after the results.", "structure": {"cell": {"a": 3.969, "c": 19.847}, "sites": [["Na", "3a", 0, 0, 0], ["Dy", "3b", 0, 0, 0.5], ["S", "6c", 0, 0, 0.2427]], "relaxed_in": "r²SCAN", "starting_structure": "a calculated one from the Materials Project"}, "values": {"electronic_permittivity": 4.66, "refractive_index": 2.16, "principal_refractive_indices": [1.994, 2.238, 2.238], "birefringence": 0.245, "reflectance_below_the_gap": 0.135, "electronic_polarisability_Å3_per_formula_unit": 11.8, "electronic_permittivity_tensor": [[5.01, 0, 0], [0, 5.01, 0], [0, 0, 3.97]], "born_charges_e": [{"site": "Na", "mean": 1.26, "tensor": [[1.08, 0, 0], [0, 1.08, 0], [0, 0, 1.61]]}, {"site": "Dy", "mean": 3.47, "tensor": [[4.18, 0, 0], [0, 4.18, 0], [0, 0, 2.05]]}, {"site": "S", "mean": -2.36, "tensor": [[-2.63, 0, 0], [0, -2.63, 0], [0, 0, -1.83]]}]}, "ground_state": {"method": "r²SCAN", "program": "our DFT code", "energy_above_hull_meV_per_atom": 0, "magnetic_order_without_4f_moments": "none"}, "notes_on_the_results": {"notes": ["The remaining notes are on the crystal's structure and ground state.", "Learned potentials relaxed some other structures of this formula and put them higher, and DFT didn't calculate them, so one may still be lower."]}, "run_times": {"this_property": ["Our DFT code, HSE06 single point (4 atoms, 32 k-points): 9 s on 16 vCPUs (Intel Xeon).", "Our DFT code, HSE06 DFPT permittivity and Born charges with their ground state (4 atoms, 32 k-points, 256-point k-mesh for the field's response in a reduced basis, 400-point k-mesh for the sum of the electric susceptibility, 3×3×3 k-mesh for the exact exchange in that response): 2.8 min on 16 vCPUs (AMD EPYC).", "Together these used 47 vCPU-minutes."]}}